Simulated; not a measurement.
{"formula": "MgTiSiO5", "space_group": "Cc", "property": "large polarons", "method": {"name": "r²SCAN, by Fröhlich's model and Feynman's solution of it, from the band masses, the Born charges and the vibrations at Γ", "program": "dft", "known_error": "In our tests on six simple semiconductors and halides, the electrons' coupling lay within 20% of the value that follows from measurements in five (listed by Devreese, arXiv:cond-mat/0004497) and was half of it in CuCl (whose measured phonon we took from memory), and holes, edges of d or f bands and compounds of Pb, Bi or Po weren't tested."}, "notes": ["Masses are in electron masses, at the polar phonons' energy from each band edge, and α is the Fröhlich coupling. The model leaves out short-range forces, which can trap a carrier whatever its α.", "Here k is in the reciprocal vectors of the cell that is given.", "The remaining notes are on the crystal's structure and ground state.", "In a wide-gap oxide of Ti, V, Nb, Ta, Mo or W, the gap in r²SCAN is typically 0 to 15% below the measured edge of absorption, by our tests."], "caution": "The crystal's structure or ground state is in some doubt; see the notes after the results.", "structure": {"cell": {"a": 6.817, "b": 8.139, "c": 7.076, "beta": 115.12}, "sites": [["Mg", "4a", 0, 0.1771, 0], ["Ti", "4a", 0.0668, 0.5108, 0.3018], ["Si", "4a", 0.0835, 0.1583, 0.5641], ["O", "4a", 0.0221, 0.2549, 0.7336], ["O", "4a", 0.0647, 0.4149, 0.0656], ["O", "4a", 0.1728, 0.2883, 0.4447], ["O", "4a", 0.2486, 0.0078, 0.681], ["O", "4a", 0.3795, 0.447, 0.901]], "relaxed_in": "r²SCAN", "starting_structure": "a calculated one from the Alexandria database"}, "values": {"electron_frohlich_coupling": 5.73, "electron_polaron_binding_meV": null, "electron_polaron_mass_m_e": null, "hole_frohlich_coupling": 7.19, "hole_polaron_binding_meV": null, "hole_polaron_mass_m_e": null, "mean_longitudinal_polar_phonon_meV": 77}, "ground_state": {"method": "r²SCAN", "program": "dft", "energy_above_hull_meV_per_atom": 62, "magnetic_order": "none"}, "notes_on_the_results": {"notes": ["ε∞ is 3.90 and ε₀ is 39.9, and 1/ε∞ − 1/ε₀, as a mean over directions, is 0.222. The longitudinal polar modes that screen most lie between 30 and 129 meV. One mean stands for them only roughly.", "Electrons, at Γ: the conductivity mass is 3.3, and α uses ⟨√m⟩² = 3.6. Summed over the polar modes, α is 5.73, and with a mean phonon of 77 meV the length √(ħ/2mω) is 3.7 Å. The polaron is bound by 491 meV, and its mass is 28. With the band's anisotropy, the coupling adds to the polaron's mass, to first order, as α = 7.44 would in a round band. By direction and band, the masses run from about 1.3 to 8.6 or more, so one mass stands for them only roughly. The polaron's binding and mass count as no value, since so strongly coupled a carrier may well trap itself and hop, which a large polaron's model doesn't describe. Many carriers would lie further from the edge than the band was followed, so the conductivity mass and the polaron's mass are rough.", "Holes, at a point near k = (0.31, 0.06, −0.01): the conductivity mass is 5.9, and α uses ⟨√m⟩² = 5.5. Summed over the polar modes, α is 7.19, and with a mean phonon of 77 meV the length √(ħ/2mω) is 3.0 Å. The polaron is bound by 646 meV, and its mass is 130. With the band's anisotropy, the coupling adds to the polaron's mass, to first order, as α = 8.55 would in a round band. By direction and band, the masses run from about 2.3 to 12 or more, so one mass stands for them only roughly. The polaron's binding and mass count as no value, since so strongly coupled a carrier may well trap itself and hop, which a large polaron's model doesn't describe. Many carriers would lie further from the edge than the band was followed, so the conductivity mass and the polaron's mass are rough.", "Each band within 0.12 eV of an edge is calculated out to 0.4 Å⁻¹ from it, and interpolated smoothly between the calculated directions. The conductivity mass is from the carriers' mean squared speed in those bands, by Boltzmann's weights. Their kT is set to two fifths of the phonons' energy, so that a parabolic band's current would be carried at that energy.", "For the coupling and the range of masses, a band is taken as a parabola in each direction, which understates α and the polaron's mass where it flattens further out. Where it doesn't reach the phonons' energy, the parabola is fitted where it comes nearest to that, and is rough. In the coupling, a split-off band counts by its Boltzmann factor at 300 K, or is left out if it's over 0.04 eV away and flat in some direction. A polaron's mass is the conductivity mass times the factor that Feynman's whole solution gives for the ellipsoid that best fits its band.", "The remaining notes are on the crystal's structure and ground state.", "The crystal's relaxation moved far from the starting structure."]}, "run_times": {"this_property": ["r²SCAN DFPT Γ-point phonons, permittivity and Born charges with their ground state (16 atoms, 63 k-points, further k-points of its own for the field's response): 73 s on 16 vCPUs (Intel Xeon).", "r²SCAN DFPT Γ-point phonons with their ground state (16 atoms, 245 k-points): 88 s on 16 vCPUs (Intel Xeon).", "r²SCAN single point with band energies, 2 runs (16 atoms, 63 k-points): 13 s (bands at 105 k-points) and 66 s (bands at 393 k-points) on 16 vCPUs (Intel Xeon).", "r²SCAN single point with band energies (16 atoms, 63 k-points, bands at 1 k-point): 16 s on 4 vCPUs (Intel Xeon).", "Together these used 65 vCPU-minutes."]}}